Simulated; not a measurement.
{"formula": "Ba3ScB9O18", "space_group": "P6_3/m", "property": "refractive index and optical absorption", "method": {"name": "r²SCAN by independent particles, moved to HSE06's gap, without excitons, local fields, phonons or spin–orbit coupling", "program": "dft", "known_error": "In our tests on 54 crystals with direct gaps over 1.2 eV, it missed the refractive index measured below the gap by 3% on average, while Abbe numbers were about a quarter too high, and absorption near the edge was often only half the measured."}, "notes": ["The onsets share the error of HSE06's gap. In our tests on 19 crystals other than halides to which it gave over 6 eV, HSE06 missed the measured gap, mostly an edge of absorption, by 0.65 eV on average, and was usually too narrow.", "Coordinates of k are in the reciprocal axes of the conventional cell.", "The remaining notes are on the crystal's structure and ground state.", "The gap in r²SCAN is typically 20 to 30% too narrow, by our tests."], "structure": {"cell": {"a": 7.165, "c": 16.418}, "sites": [["Ba", "2a", 0, 0, 0.25], ["Ba", "4f", "1/3", "2/3", 0.1268], ["Sc", "2b", 0, 0, 0], ["B", "6h", 0.4947, 0.115, 0.25], ["B", "12i", 0.1691, 0.4447, 0.5787], ["O", "6h", 0.0844, 0.4163, 0.25], ["O", "6h", 0.4564, 0.2894, 0.25], ["O", "12i", 0.012, 0.2413, 0.5781], ["O", "12i", 0.1199, 0.6116, 0.5785]], "relaxed_in": "r²SCAN", "starting_structure": "a calculated one from the Materials Project"}, "values": {"refractive_index_at_long_wavelengths": 1.67, "electronic_permittivity": 2.79, "refractive_index_at_589_nm": 1.69, "refractive_index_at_589_nm_by_polarisation": {"across c": 1.71, "along c": 1.63}, "birefringence_at_long_wavelengths": 0.081, "birefringence_at_589_nm": 0.083, "abbe_number": 70, "onset_of_direct_absorption_at_1_per_μm_eV": 7.52, "onset_above_band_gap_eV": 0.19, "onset_of_direct_absorption_at_10_per_μm_eV": 7.71, "direct_absorption_at_589_nm_per_μm": 0, "efficiency_of_an_ideal_solar_cell_0.5_μm_thick_by_direct_absorption_percent": 0.0}, "ground_state": {"method": "r²SCAN", "program": "dft", "energy_above_hull_meV_per_atom": 1, "magnetic_order": "none"}, "notes_on_the_results": {"notes": ["Every transition is moved up by 1.48 eV, which makes the least direct gap 7.49 eV, as in HSE06. The band gap in HSE06 is 7.33 eV, and without phonons nothing is absorbed between the two.", "The transition across r²SCAN's least direct gap, at a point near k = (0.41, 0.15, 0), is weak: its Kane energy 2|p|²/m is 0.02 eV, as a mean over polarisations (0.02 across c and 0.00 along c). Several states lie at each end, and the Kane energy is summed over those at one end. The first transition at that point whose mean Kane energy is 1 eV or more lies 1.01 eV higher.", "The polarisations' onsets lie close together: their spread, from where one reaches 1 per μm to where all do, is 0.01 eV.", "Up to 14 eV, the mean ε₂, smoothed, has peaks of 0.71 at 7.8 eV, 1.3 at 8.4 eV and 3.7 at 10.7 eV."]}, "run_times": {"this_property": ["HSE06 single point with band energies (62 atoms, 18 k-points, bands at 3 k-points): 69 s on 32 vCPUs (AMD EPYC).", "r²SCAN single point with independent-particle optics, 2 runs (62 atoms, 32 k-points): 36 s (1 k-point for the optics, 157 empty bands) and 16 min (216 empty bands) on 16 vCPUs (AMD EPYC).", "Together these used 5.1 vCPU-hours."]}}